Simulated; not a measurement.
{"formula": "MgZn4Se5", "space_group": "P3m1", "property": "surface energy and band edges", "of": {"face": "(0 1 -1 1)", "terminations": ["Zn, with Se at 0.26 Å, Zn at 0.68 Å, Zn at 0.82 Å, Se at 0.94 Å, Se at 1.07 Å and Zn at 1.37 Å beneath it as cut", "Se, with Zn at 0.26 Å and 2 Se at 0.75 Å beneath it as cut"]}, "method": {"name": "r²SCAN on a slab", "program": "dft"}, "notes": ["The cut isn't flat, but goes round some atoms.", "The cut breaks 6.7 Zn–Se (2.47 Å) and 1.5 Mg–Se (2.52 Å) bonds per nm², for the two new faces together.", "The slab's two sides differ, so its energy and stress are their means, and any pair of numbers is in the order of the terminations.", "The slab is bare and stoichiometric. A learned potential (PET-OMat) chose its cut.", "The remaining notes are on the crystal's structure and ground state.", "The gap in r²SCAN is typically 20 to 30% too narrow, by our tests."], "caution": "Some of these results are doubtful; see the notes after them.", "structure": {"cell": {"a": 4.038, "c": 33.209}, "sites": [["Mg", "1a", 0, 0, 0], ["Mg", "1a", 0, 0, 0.2048], ["Zn", "1a", 0, 0, 0.4056], ["Zn", "1a", 0, 0, 0.6024], ["Zn", "1a", 0, 0, 0.7992], ["Zn", "1b", "1/3", "2/3", 0.1023], ["Zn", "1b", "1/3", "2/3", 0.3073], ["Zn", "1b", "1/3", "2/3", 0.504], ["Zn", "1b", "1/3", "2/3", 0.7008], ["Zn", "1b", "1/3", "2/3", 0.8974], ["Se", "1a", 0, 0, 0.127], ["Se", "1a", 0, 0, 0.3315], ["Se", "1a", 0, 0, 0.5283], ["Se", "1a", 0, 0, 0.7251], ["Se", "1a", 0, 0, 0.9222], ["Se", "1b", "1/3", "2/3", 0.0285], ["Se", "1b", "1/3", "2/3", 0.2334], ["Se", "1b", "1/3", "2/3", 0.4299], ["Se", "1b", "1/3", "2/3", 0.6267], ["Se", "1b", "1/3", "2/3", 0.8234]], "relaxed_in": "r²SCAN", "starting_structure": "a calculated one from the Alexandria database", "slab": {"atoms": 200, "thickness_A": 17.4, "surface_cell": {"a": 8.08, "b": 33.45, "gamma": 93.5}}}, "values": {"mean_surface_energy_J_per_m2": null, "ionisation_energy_eV": null, "electron_affinity_eV": null}, "ground_state": {"method": "r²SCAN", "program": "dft", "energy_above_hull_meV_per_atom": 14, "magnetic_order": "none"}, "notes_on_the_results": {"notes": ["As cut, the slab has an electric field inside, from a polar cut or from charge that passes between its sides, and it wasn't relaxed. Another termination of this face needn't have one. Such a field tilts a slab's levels, and makes its energy depend on its thickness. So its figures are unreliable, and none is given as a value."], "on_the_method": {"known_error": "None applies, since it gives no value."}}, "run_times": {"this_property": ["The learned potential PET-OMat, first guess at the structure, which DFT may not use (20 atoms): 9 s on 4 vCPUs (AMD EPYC).", "The learned potential PET-OMat, screening and relaxations of candidate slabs, 4 runs (at most 128 atoms): from 51 s (1 face) to 6.1 min (15 faces) on 16 vCPUs (AMD EPYC), summing to 15 min.", "r²SCAN relaxation in a fixed cell, 4 runs (cell with vacuum): from 2.8 min (60 atoms, 4 k-points, 3 steps) to 4.2 h (180 atoms, 3 k-points, 5 steps) on 16 vCPUs, summing to 4.9 h.", "r²SCAN single point, 11 runs: from 35 s (40 atoms, 21 k-points) to 26 min (180 atoms, 3 k-points, cell with vacuum) on 16 vCPUs, summing to 1.9 h.", "r²SCAN single point, 2 runs (20 atoms): 52 s (36 k-points) and 69 s (35 k-points) on 4 vCPUs (AMD EPYC).", "r²SCAN single point, 6 runs (200 atoms, cell with vacuum): from 24 min (3 k-points) to 2.5 h (14 k-points) on 32 vCPUs, summing to 7.3 h.", "r²SCAN single point with band energies (180 atoms, 3 k-points, bands at 11 k-points, cell with vacuum): 33 min on 32 vCPUs (AMD EPYC).", "r²SCAN single point with band energies, 2 runs (20 atoms, bands at 1 k-point): 23 s (25 k-points) and 28 s (36 k-points) on 4 vCPUs (AMD EPYC).", "r²SCAN single point with band energies (100 atoms, 5 k-points, bands at 15 k-points, cell with vacuum): 30 min on 16 vCPUs (Intel Xeon).", "HSE06 single point, 2 runs: 3.9 min (20 atoms, 36 k-points) and 51 min (60 atoms, 3 k-points, cell with vacuum) on 16 vCPUs.", "HSE06 single point, out of memory (120 atoms, 2 k-points, cell with vacuum): 13 s on 16 vCPUs (AMD EPYC).", "Together these used 385 vCPU-hours.", "These runs were for 5 cuts of its faces together."]}}